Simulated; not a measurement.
{"formula": "TaN", "space_group": "Fm-3m", "property": "dilute substitutional solute", "of": {"solute": "Ni"}, "method": {"name": "r²SCAN supercell, relaxed in a fixed cell and corrected for its strain", "program": "dft", "known_error": "In pure non-magnetic metals, plain r²SCAN missed 22 measured heats of solution by 0.13 eV on average and up to 0.5, 32 changes of volume by 0.6 Å³ and up to 3.8, with transition metals' the worst, and 18 bindings with a vacancy by 0.07 eV and up to 0.2, and all three heats at saturation were 0.3 to 0.7 eV too high; no compound was checked."}, "notes": ["One atom of Ni took the place of one of Ta or N in a supercell of 54 atoms that repeats every 9.3 Å, and the atoms were relaxed in the fixed cell. Each of two unlike sites was calculated.", "No site between the atoms was calculated. Each relaxation kept its starting symmetry, so a lower form with less would have been missed. Zero-point motion and the entropy of vibrations are left out.", "The values leave out spin–orbit coupling."], "caution": "Some of these results are doubtful; see the notes after them.", "values": {"replaces": "Ta", "heat_of_solution_from_its_element_eV": 0.6, "chemical_potential_of_the_replaced_atom_for_that_heat_from_its_element_eV": -0.6, "heat_of_solution_at_saturation_eV": 0.86, "change_of_volume_Å3_per_solute_atom": -4.3, "solute_moment_μB": 1.3}, "structure": {"cell": {"a": 4.396}, "sites": [["Ta", "4a", 0, 0, 0], ["N", "4b", 0.5, 0.5, 0.5]], "relaxed_in": "r²SCAN", "starting_structure": "a calculated one from the Materials Project"}, "ground_state": {"method": "r²SCAN", "program": "dft", "energy_above_hull_meV_per_atom": 397, "magnetic_order": "none"}, "notes_on_the_results": {"notes": ["Its heat of solution on Ta is 0.60 eV, counted from ferromagnetic fcc Ni (space group Fm-3m). That is for the growth of the host that favours the solute most, with a chemical potential, counted from the element at 0 K, of −0.60 eV for Ta, in equilibrium with solid Ta₅N₆ from the Materials Project. It would be 1.31 eV on N, in the growth that favours each. At saturation the heat on Ta is 0.86 eV, with chemical potentials, counted from the elements at 0 K, of −0.25 eV for Ni and −0.60 eV for Ta, in equilibrium with solid Ta₅N₆ from the Materials Project and solid TaNi₃ from the Materials Project. The higher that is, the less dissolves. The host lies 289 meV per atom above its competing phases, which set the chemical potentials. Its own atoms' are on average that much higher, and one element's may be several times that, which would shift the heats.", "Relaxing moves the nearest atoms: 6 N by 0.06 Å inwards on average. By the cell's stress and the host's bulk modulus, each atom of Ni would shrink the crystal by 4.3 Å³, or 40% of a mean atom's volume. For the fixed cell's strain, 0.02 eV has been taken off its energy there. The Ni has a moment of 1.31 μB. A real solute's may fluctuate or be screened, which this calculation can't show, and its size and heat depend on it. The cell has a net moment of 1.53 μB, along the solute's.", "The remaining notes are on the crystal's structure and ground state.", "The crystal lies 397 meV per atom above another structure of this formula, a measured one (COD 2106407) in space group P-62m."]}, "run_times": {"this_property": ["Choice of a supercell: 3 s on 16 vCPUs (Intel Xeon).", "r²SCAN single point, 3 runs (2 atoms, 21×21×21 k-mesh): 3 to 5 s each on 4 vCPUs, summing to 12 s.", "r²SCAN single point, 6 runs (54 atoms): from 17 s (3×3×3 k-mesh, spin-polarised) to 2.0 min (7×7×7 k-mesh, spin-polarised) on 16 vCPUs (AMD EPYC), summing to 3.9 min.", "r²SCAN relaxation in a fixed cell, 7 runs (54 atoms, 3×3×3 k-mesh): from 16 s (7 steps) to 28 s (spin-polarised, 6 steps) on 16 vCPUs (AMD EPYC), summing to 2.5 min.", "Together these used 1.7 vCPU-hours.", "Its runs, timed or not, include those on the perfect crystal, but not any shared ones behind its elements' energies and its competing phases."]}}